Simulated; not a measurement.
{"formula": "Rb2BiTe2", "space_group": "Cmc2_1", "property": "electric field gradients and quadrupole couplings", "method": {"name": "r²SCAN+rVV10", "program": "dft", "known_error": "In our tests on 74 crystals, none a known magnet or with a U, 83 quadrupole couplings lay typically 10% from the measured ones, but small ones can be far off, and in four salts with nearly degenerate d orbitals Fe's Mössbauer splittings were mostly 1.6 to 3 times too large."}, "notes": ["The gradients are for atoms at rest. Vzz is the tensor's principal value of largest size. A coupling is the size of eQVzz/h, for the isotope's tabulated quadrupole moment Q (Stone, IAEA, INDC(NDS)-0833, 2021, and for Bi arXiv:2503.19488). A site's number counts its element's sites in the structure's order. The gradients are calculated with harder PAW data than usual, which can change the gradients at elements other than Bi by about a tenth.", "Spin–orbit coupling is left out, which can move the gradients at and beside Bi and Te. In our tests it moved some heavy elements' by next to nothing, and Bi's in Bi₂Se₃ by over half.", "The gradients are those of the magnetic state, whose order, uneven filling of the orbitals or slight distortion can give a site a gradient or an asymmetry that the structure's symmetry forbids. Where it makes a site's atoms differ, the largest is given. An NQR line leaves out the hyperfine field of that order, which would split it.", "The remaining notes are on the crystal's structure and ground state.", "The ground state's two gaps alone don't show whether spin–orbit coupling has inverted the bands.", "Without spin–orbit coupling, the gap in r²SCAN+rVV10 of a compound of Pb, Bi or Po can be far wider than the real one, as it is in PbTe and Bi₂Te₃.", "With spin–orbit coupling a gap in r²SCAN+rVV10 is usually too narrow, unless the bands are inverted, so it needn't be nearer the real one than the gap without.", "r²SCAN+rVV10 can choose the wrong magnetic order, or give one to a crystal that really has none."], "caution": "Some of these results are doubtful; see the notes after them.", "values": {"sites": {"Rb1": {"Vzz_1e21_V_per_m2": 3.31, "asymmetry": 0.22, "isotope": "87Rb", "quadrupole_coupling_size_MHz": 10.7, "highest_NQR_line_MHz": 5.38}, "Rb2": {"Vzz_1e21_V_per_m2": -1.37, "asymmetry": 0.64, "isotope": "87Rb", "quadrupole_coupling_size_MHz": 4.42, "highest_NQR_line_MHz": 2.36}, "Bi": {"Vzz_1e21_V_per_m2": -78.1, "asymmetry": 0.03, "Vzz_axis": "at 87° to its shortest bond (to Te)", "isotope": "209Bi", "quadrupole_coupling_size_MHz": 797, "highest_NQR_line_MHz": 133}, "Te1": {"Vzz_1e21_V_per_m2": 10.8, "asymmetry": 0.86}, "Te2": {"Vzz_1e21_V_per_m2": 6.88, "asymmetry": 0.97}}}, "structure": {"cell": {"a": 4.576, "b": 13.237, "c": 13.995}, "sites": [["Rb", "4a", 0, 0.0632, 0], ["Rb", "4a", 0, 0.3153, 0.2063], ["Bi", "4a", 0, 0.3669, 0.8668], ["Te", "4a", 0, 0.0295, 0.2526], ["Te", "4a", 0, 0.2243, 0.4937]], "relaxed_in": "r²SCAN+rVV10", "starting_structure": "a calculated one from the Alexandria database"}, "ground_state": {"method": "r²SCAN+rVV10", "program": "dft", "energy_above_hull_meV_per_atom": 77, "magnetic_order": "antiferromagnetic"}, "notes_on_the_results": {"notes": ["Among the atoms of Bi, Vzz lies along 2 different directions.", "By Löwdin's projections, Bi's p orbital along the axis of Vzz holds 1.26 electrons, and the two across it 0.83 each on average. These counts move charge from anions to cations, so they compare only between sites with like neighbours, and to about 0.03 electron. In our tests such counts followed large changes of a gradient, but not always those of about 10%.", "Where the asymmetry is near 1, Vzz's sign and axis say little."]}, "run_times": {"this_property": ["r²SCAN+rVV10 single point with electric field gradients (20 atoms, 48 k-points, spin-polarised, 800 eV cutoff): 3.8 min on 16 vCPUs (Intel Xeon).", "r²SCAN+rVV10 single point (20 atoms, 48 k-points, spin-polarised): 3.9 min on 16 vCPUs (Intel Xeon).", "Together these used 2.1 vCPU-hours."]}}